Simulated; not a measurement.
{"formula": "RbCaCrO4", "space_group": "P2_1/m", "property": "band gap", "method": {"name": "HSE06, without phonons or spin–orbit coupling", "program": "dft", "known_error": "In our tests on 44 magnetic insulators of 3d metals, HSE06 missed the measured gap, mostly an edge of absorption, by 0.7 eV on average, and was usually too wide."}, "notes": ["The least direct gap is taken within one spin.", "HSE06's band edges were sought on its k-mesh, at points where the ground state's bands lie at or near their edges, and where its own levels pointed to a narrower gap. So a place that symmetry doesn't fix is usually taken from those bands, and is only rough.", "HSE06 can hold up moments and open a false gap in a compound that is really a metal, as many with one d electron or a mixed valence are.", "Coordinates of k are in the reciprocal axes of the conventional cell.", "The remaining notes are on the crystal's structure and ground state.", "r²SCAN+U can choose the wrong magnetic order, or give one to a crystal that really has none."], "caution": "The crystal's structure or ground state is in some doubt; see the notes after the results.", "values": {"band_gap_eV": 2.24, "gap_type": "indirect, but nearly direct", "valence_top_at": "near k = (0.2, 0, −0.53)", "conduction_bottom_at": "Γ", "least_direct_gap_eV": 2.27, "least_direct_gap_at": "zone-boundary point k = (0, 0, 0.5)", "sizes_of_the_largest_moments_within_atomic_spheres_μB": {"Cr": 0.76}}, "structure": {"cell": {"a": 5.756, "b": 5.77, "c": 7.525, "beta": 107.29}, "sites": [["Rb", "2e", 0.2036, 0.25, 0.4318], ["Ca", "2e", 0.2868, 0.25, 0.9556], ["Cr", "2e", 0.7407, 0.25, 0.8333], ["O", "2e", 0.9278, 0.25, 0.6971], ["O", "2e", 0.9329, 0.25, 0.0521], ["O", "4f", 0.4539, 0.5208, 0.1915]], "relaxed_in": "r²SCAN+U (U = 1 eV on Cr)", "starting_structure": "a calculated one from the Alexandria database"}, "ground_state": {"method": "r²SCAN+U", "program": "dft", "energy_above_hull_meV_per_atom": 82, "band_gap_eV": 0.48, "magnetic_order": "ferromagnetic", "kind_of_order_is_decided_in_this_method": false}, "notes_on_the_results": {"notes": ["Both edges belong to the majority spin.", "The remaining notes are on the crystal's structure and ground state.", "The magnetic order is undecided, since the lowest states are too close to rank with confidence.", "The gap depends on the order: in r²SCAN+U and on the same k-points, another state, with opposed spins and no net moment, has a gap that is 0.19 eV wider."]}, "run_times": {"this_property": ["HSE06 single point with band energies (14 atoms, 30 k-points, bands at 7 k-points, spin-polarised): 44 s on 16 vCPUs (Intel Xeon)."]}}